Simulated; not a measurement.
{"formula": "AgBiIn4Se8", "space_group": "R3m", "property": "orbital make-up of the electronic states", "method": {"name": "r²SCAN+rVV10, with Löwdin's projections of the states", "program": "our DFT code", "known_error": "In our tests on 61 crystals, our DFT code and VASP agreed within 0.05 eV on a centre and 1 point on a share nine times in ten, but another choice of orbitals often changes a share by 10 to 60% of itself, and typically moves a centre by 0.1 eV, or by 0.3 for an early metal's d and 0.7 for a metal's p."}, "notes": ["Our DFT code projects the states on free atoms' orbitals, made orthogonal by Löwdin's method, and our own script averages over energy, so counts and shares are approximate.", "A shell's centre is the mean energy of the middle 80% of its filled states, over all its element's atoms, and its marks are the means around their 10% and 90% points. Its count includes its share of the bonds, so a formally empty shell has one too.", "Energies are from the Fermi level, and states are counted down to −12 eV, or −17 for Bi 6s, Bi 6p, In 5s, In 5p and Se 4p. A shell may have gaps between its marks, so its centre is a mean and needn't be a level. Weight in a distant band can pull a mark far out, and the centre too.", "Densities of states are of both spins, and are converged to about 5%, except beside narrow peaks and in dips. Those at the Fermi level are averaged over about 0.1 eV, so beside a steep edge they take in its tail.", "The rest of the states lies in shells that aren't named, such as most elements' outer s, or in no orbital, as between the atoms. Most metals' empty p shells aren't projected on, so their neighbours' counts and shares take in part of that weight.", "These states are calculated without spin–orbit coupling, which would split Bi 6p, In 5p and Se 4p.", "The remaining notes are on the crystal's structure and ground state.", "r²SCAN+rVV10 puts Cu's and Ag's filled d levels too high, so such a compound's gap is typically 0.6 to 1.1 eV too narrow, and can close."], "values": {"filled_shells": {"Ag 4d": {"electrons_per_atom": 9.8, "centre_eV": -3.27, "lower_mark_eV": -4.2, "upper_mark_eV": -1.4}, "Bi 6s": {"electrons_per_atom": 2.0, "centre_eV": -9.87, "lower_mark_eV": -13.7, "upper_mark_eV": -2.2}, "Bi 6p": {"electrons_per_atom": 2.3, "centre_eV": null, "lower_mark_eV": null, "upper_mark_eV": -1.7}, "In 5s": {"electrons_per_atom": 1.0, "centre_eV": -6.07, "lower_mark_eV": -11.9, "upper_mark_eV": -3.6}, "In 5p": {"electrons_per_atom": 1.6, "centre_eV": null, "lower_mark_eV": null, "upper_mark_eV": -1.7}, "Se 4p": {"electrons_per_atom": 4.6, "centre_eV": -2.48, "lower_mark_eV": -5.3, "upper_mark_eV": -0.6}}, "states_at_the_fermi_level_per_eV_per_atom": 0.026, "mean_states_per_eV_per_atom_in_ranges_from_the_fermi_level": {"−1.5 to 0 eV": 0.64, "−0.3 to 0 eV": 0.29, "0 to 0.3 eV": 0.009, "0 to 1.5 eV": 0.059}, "shares_at_the_fermi_level_percent": {"Se 4p": 78, "Bi 6s": 11, "Ag 4d": 3, "In 5s": 2, "In 5p": 2, "Bi 6p": 1, "the rest": 2}, "states_at_the_fermi_level_per_eV_per_atom_of_its_element": {"Ag 4d": 0.012, "Bi 6s": 0.042, "Bi 6p": 0.005, "In 5s": 0.002, "In 5p": 0.002, "Se 4p": 0.036}}, "structure": {"cell": {"a": 8.112, "c": 19.965}, "sites": [["Ag", "3a", 0, 0, 0], ["Bi", "3a", 0, 0, 0.3657], ["In", "3a", 0, 0, 0.7483], ["In", "9b", 0.1589, 0.8411, 0.2068], ["Se", "3a", 0, 0, 0.1295], ["Se", "3a", 0, 0, 0.6136], ["Se", "9b", 0.1601, 0.8399, 0.4633], ["Se", "9b", 0.1713, 0.8287, 0.9486]], "relaxed_in": "r²SCAN+rVV10", "starting_structure": "a calculated one from the Alexandria database"}, "ground_state": {"method": "r²SCAN+rVV10", "program": "our DFT code", "energy_above_hull_meV_per_atom": 22, "magnetic_order": "none"}, "notes_on_the_results": {"notes": ["Part of Bi 6p lies far down, among the s bands, which pull its lower mark down to −10.7 eV, and can pull its centre too, which comes out at −3.89 eV, so neither is given as a value.", "Part of In 5p lies far down, among the s bands, which pull its lower mark down to −13.2 eV, and can pull its centre too, which comes out at −5.69 eV, so neither is given as a value.", "Within 1.5 eV of the Fermi level the density of states, per eV and atom and averaged over about 0.1 eV, is highest (1.08) at −0.95 eV. Within 1.5 eV of the Fermi level it is lowest (0.009) at +0.15 eV."]}, "run_times": {"this_property": ["Our DFT code, r²SCAN+rVV10 single point with density of states (14 atoms, 6×6×6 k-mesh, 10×10×10 k-mesh for the density of states): 77 s on 16 vCPUs (AMD EPYC)."]}}